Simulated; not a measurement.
{"formula": "LuNiC2", "space_group": "Amm2", "property": "sound speeds, the Debye temperature, and rough estimates of the thermal conductivity", "method": {"name": "Christoffel's equation for sound, starting from the crystal as relaxed in optB88-vdW", "program": "VASP 6.6.1", "run_in": "optB88-vdW", "by_quantity": ["Debye temperature, longitudinal speed of sound, transverse speed of sound: optB88-vdW, from the elastic constants"], "in_general": "The elastic constants, from strained cells in the ground state's own method, give the speeds and the Debye temperature. Cahill's model gives the conductivity of a glass, and Slack's formula a rough one for the crystal, with no scattering calculated and the anharmonicity guessed from Poisson's ratio. In our test on 51 measured crystals, with r²SCAN's elastic constants, Slack's was typically off by a factor of 2.6, either way. The ground state's own program gives the stresses. Our own scripts fit the elastic constants to them, and apply the published formulas."}, "values": {"longitudinal_sound_speed_of_a_polycrystal_in_km/s": 5.72, "shear_sound_speed_of_a_polycrystal_in_km/s": 3.29, "Debye_mean_of_the_sound_speeds_in_km/s": 3.62, "highest_sound_speed_in_any_direction_in_km/s": 6.7, "lowest_sound_speed_in_any_direction_in_km/s": 2.99, "acoustic_impedance_of_a_polycrystal_in_MRayl": 52.9, "Debye_temperature_from_the_elastic_constants_in_K": 477, "least_lattice_thermal_conductivity_at_300_K_by_Cahill's_model_in_W/(m_K)": 1.15, "lattice_thermal_conductivity_at_300_K_by_Slack's_formula_in_W/(m_K)": null}, "structure": {"cell": {"a": 3.456, "b": 4.481, "c": 5.972}, "sites": [["Lu", "2a", 0, 0, 0], ["Ni", "2b", 0.5, 0, 0.3885], ["C", "4e", 0.5, 0.1532, 0.6992]], "relaxed_in": "optB88-vdW", "starting_structure": "a calculated one from the Materials Project"}, "notes_on_the_results": {"notes": ["Sound, from the elastic constants by VASP's optB88-vdW: in a polycrystal 5.72 km/s lengthwise and 3.29 in shear, from a bulk modulus of 169 GPa, a shear modulus of 100 GPa and a density of 9.25 g/cm³. Its acoustic impedance is 52.9 MRayl.", "The three waves' speeds in km/s are 4.91, 3.09 and 2.99 along a; 6.65, 3.73 and 2.99 along b; 6.05, 3.73 and 3.09 along c. Over all directions they range from 2.99 to 6.70.", "Debye temperature: 477 K, from a mean speed of 3.62 km/s, which is over the single crystal's directions and weights the slowest waves most.", "Cahill's model gives 1.15 W/(m K) at 300 K for the conductivity that its lattice would have as a glass, which is roughly the least that it could have.", "In optB88-vdW it is a metal, whose electrons carry and scatter heat, so Slack's estimate is left out."]}, "run_times": {"this_calculation": ["The learned potential PET-OMat, finite-difference Hessian to precondition DFT's relaxation, 6 runs (4 atoms): 10 to 12 s each on 4 vCPUs (AMD EPYC), summing to 67 s.", "VASP, optB88-vdW relaxation in a fixed cell for the elastic constants, 6 runs (4 atoms, 8,400 k-points): from 42 min (3 steps) to 63 min (4 steps) on 16 vCPUs, summing to 5.3 h.", "Together these used 86 vCPU-hours."]}}